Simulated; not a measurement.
{"formula": "SrPd2Al9", "space_group": "I4_1/amd", "property": "optical response and colour of a metal", "method": {"name": "r²SCAN", "program": "dft", "known_error": "In our tests on 21 metals, its reflectance near 633 nm missed the measured one by 4 percentage points in the median, but by 19 to 28 in copper, TiN and AuAl₂, and in an earlier test by 38 in VN."}, "notes": ["The spectrum is that of independent particles, without local fields or spin–orbit coupling. The free electrons' damping isn't calculated, but taken as 0.1 eV. The transitions between bands are smeared by 0.1 eV, and their lifetimes, which would smooth peaks and dips, are left out.", "A reflectance is a flat surface's at normal incidence, and the colour is that of its mirror reflection in daylight. They and ε are means over polarisations. The film is free-standing and has that mean ε, and the sunlight is AM1.5G. The sphere is far smaller than the wavelength, and a value for a range is a mean over photon energy.", "The lowest plasmon is taken as the first energy at which ε₁ rises through zero with an ε₂ under 2, or under 5 if that zero is sharp. The strongest peak of energy loss can lie far higher. Over 8 eV ε₁ often grazes zero, so the plasmon can be many eV wide, and another zero could have counted. Its energy hasn't been tested against measurement."], "structure": {"origin_choice": 2, "cell": {"a": 10.784, "c": 7.174}, "sites": [["Sr", "4a", 0, 0.75, 0.125], ["Pd", "8d", 0, 0, 0.5], ["Al", "4b", 0, 0.25, 0.375], ["Al", "32i", 0.1228, 0.0478, 0.1847]], "relaxed_in": "r²SCAN", "starting_structure": "a calculated one from the Alexandria database"}, "values": {"unscreened_plasma_energy_of_free_electrons_eV": 3.6, "least_unscreened_plasma_energy_over_polarisations_eV": 2.82, "polarisation_of_plasmon_and_onset": "along c", "lowest_plasmon_eV": 15.22, "interband_onset_eV": null, "reflectance_percent": {"450 nm": 66, "550 nm": 67, "633 nm": 69, "650 nm": 70}, "permittivity_at_633_nm": {"ε1": -12, "ε2": 27}, "interband_ε2": {"0.5 eV": 140, "0.75 eV": 76, "1 eV": 57, "1.25 eV": 47, "1.5 eV": 39, "2 eV": 26, "3 eV": 16, "5 eV": 5.5}, "plasmonic_quality_−ε1/ε2_at_633_nm": 0.43, "colour_CIELAB": {"L*": 86, "a*": 0, "b*": 1, "C*": 1}, "sunlight_absorbed_by_an_opaque_piece_percent": 30, "daylight_through_a_10_nm_film_percent": 16, "width_of_hyperbolic_range_eV": 0.0, "absorption_of_a_small_sphere_in_water_um2_per_um3": {"400 to 700 nm": 11, "700 to 1350 nm": 2.7}, "mean_interband_ε2_from_800_to_2500_nm": 64}, "ground_state": {"method": "r²SCAN", "program": "dft", "energy_above_hull_meV_per_atom": 22, "magnetic_order": "none"}, "notes_on_the_results": {"notes": ["The free electrons' plasma energy is 3.60 eV (2.8 across c and 4.8 along c). The plasmon is given for light polarised along c, where the crystal conducts best. With the transitions between bands, the lowest plasmon lies at 15.22 eV, where that polarisation's ε₁ rises through zero and ε₂, with the free electrons' part, is 0.41.", "For light polarised along c, the ε₂ of the transitions between bands is already over 1 at 0.3 eV, the lowest energy that is looked at, so no onset is given. A clear window, in which it stays under 1 just above the plasmon, is looked for only where the plasmon lies under 5 eV.", "At 633 nm, by axis, ε is −7.9 + 31i across c and −19 + 17i along c. Depending on the polarisation, it reflects 65% across c and 76% along c, a contrast of 11 points.", "The absorption of a small sphere of it in water has no strong, clear peak between 0.5 and 5 eV, but rises to 94 μm² per μm³ by 5 eV. The sphere's plasmon needs ε₁ near −3.5 and a small ε₂.", "From 0.90 eV to 1.37 eV, ε₁ is negative for one polarisation and positive for another. But to count as hyperbolic it has to be larger in size than ε₂ in both, and no such range is 0.05 eV wide. Within that stretch it comes nearest at 1.08 eV, where ε is 7.7 + 49i across c and −66 + 64i along c."]}, "run_times": {"this_property": ["r²SCAN single point with independent-particle optics (24 atoms, 160 k-points, 80-point k-mesh for the optics, 228 bands, k·p interpolation between the k-points): 47 s on 16 vCPUs (AMD EPYC)."]}}